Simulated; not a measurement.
{"formula": "MnNi2Ir6", "space_group": "P-1", "property": "magnetic ground state among collinear orders", "method": {"name": "r²SCAN", "program": "dft", "known_error": "On metals of V to Ni other than oxides and halides in our tests, it told rightly whether a magnet has a net moment or is an antiferromagnet in 82 of 96, made strong magnets' net moments 14% too large on average, and gave moments to 13 of 22 that have no magnetic order. Its competing phases and elements may have used any of our builds. Put on one zero, their energies agreed within 0.13 meV per atom in nine of ten, but about one magnetic run in fifty ended in another state."}, "notes": ["The moments are spins alone, and a site's is that within a sphere whose radius is about 0.4 of its atom's shortest bond.", "A label such as Ni1 counts that element's sites, in the structure's order.", "The values with spin–orbit coupling rest on a further run, with no atom moved and the spins started along c. All the others leave it out.", "Plain r²SCAN's moments in the antiferromagnetic metals that we tested were about right where the measured ones are large, but 1 to 2 μB too high where those are about 2 μB or less. Plain r²SCAN also gives moments, small or large, to many metals that have no magnetic order."], "caution": "Some of these results are doubtful; see the notes after them.", "structure": {"cell": {"a": 5.383, "b": 7.02, "c": 7.033, "alpha": 68.62, "beta": 78.87, "gamma": 78.7}, "sites": [["Mn", "2i", 0.0811, 0.1656, 0.0103], ["Ni", "2i", 0.0262, 0.719, 0.6705], ["Ni", "2i", 0.4745, 0.2785, 0.3274], ["Ir", "2i", 0.1382, 0.612, 0.3331], ["Ir", "2i", 0.1948, 0.0598, 0.6588], ["Ir", "2i", 0.2469, 0.5008, 0.0007], ["Ir", "2i", 0.3034, 0.94, 0.3404], ["Ir", "2i", 0.3604, 0.3894, 0.6669], ["Ir", "2i", 0.4154, 0.8374, 0.996]], "relaxed_in": "r²SCAN", "starting_structure": "a calculated one from the Alexandria database"}, "values": {"magnetic_order": "antiferromagnetic", "kind_of_order_is_decided_in_this_method": true, "net_moment_μB_per_formula_unit": 0.0, "site_moments_μB": {"Mn": [3.42, -3.42], "Ni1": [0.3, -0.3], "Ni2": [0.48, -0.48], "Ir2": [0.06, -0.06], "Ir3": [0.05, -0.05], "Ir4": [0.11, -0.11], "Ir5": [0.04, -0.04], "Ir6": [0.06, -0.06]}, "with_spin_orbit": {"sizes_of_spin_moments_μB": {"Mn": 3.41, "Ni": {"from": 0.25, "to": 0.43}}}, "without_it_on_the_same_k_points": {"sizes_of_spin_moments_μB": {"Mn": 3.41, "Ni": {"from": 0.27, "to": 0.47}}}, "list_of_orders": [{"order": "the ground state's order (spins opposed in all of the Mn–Mn pairs at 2.75 Å, all at 4.52 Å and all at 6.35 Å)", "energy_meV_per_magnetic_atom": -62}, {"order": "spins opposed in all of the Mn–Mn pairs at 2.75 Å, all at 4.52 Å and none at 6.35 Å", "energy_meV_per_magnetic_atom": -62}, {"order": "spins opposed in all of the Mn–Mn pairs at 2.75 Å, none at 4.52 Å and all at 6.35 Å", "energy_meV_per_magnetic_atom": -19.6}, {"order": "spins opposed in none of the Mn–Mn pairs at 2.75 Å, all at 4.52 Å and none at 6.35 Å", "energy_meV_per_magnetic_atom": -12.9}, {"order": "parallel spins on Mn with Ni2 opposed", "energy_meV_per_magnetic_atom": 0}]}, "ground_state": {"method": "r²SCAN", "program": "dft", "energy_above_hull_meV_per_atom": 43}, "notes_on_the_results": {"notes": ["By their coarse meshes of k-points, the list's energies can be several meV off.", "Spins are opposed in all of the Mn–Mn pairs at 2.70 Å. The spins form alternating (110) layers, 2.2 Å apart.", "This is the lowest state found from 17 collinear starts. The list's distances and energies, per Mn, are from rougher runs with fewer k-points, on the structure relaxed from parallel spins. With the two compared states relaxed and with the full k-points, this state lies 68 meV per Mn below the state whose large Mn spins are parallel. The list leaves out further states, from +6.2 up."]}}